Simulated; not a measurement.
{"formula": "Gd2O2Te", "space_group": "I4/mmm", "property": "band gap and magnetic moments under pressure", "method": {"name": "r²SCAN, from cells of slightly less and more volume with the shape and atoms relaxed, at 0 K", "program": "dft", "known_error": "In our tests of r²SCAN on nine mostly stiff crystals without moments, the gap's dE/d ln V was on average 1.0 eV from the measured one and its dE/dP 7 meV per GPa, though a soft crystal's error per GPa can be many times that, and those tests say nothing of a magnet's slopes."}, "notes": ["The slopes leave out spin–orbit coupling, which can change them.", "The remaining notes are on the crystal's structure and ground state.", "The gap in r²SCAN is typically 20 to 30% too narrow, by our tests.", "r²SCAN can choose the wrong magnetic order, or give one to a crystal that really has none."], "caution": "Some of these results are doubtful; see the notes after them.", "values": {"gap_slope_with_pressure_meV_per_GPa": 20.3, "gap_slope_with_log_volume_eV": -1.65, "least_direct_gap_slope_with_log_volume_eV": -0.97, "log_moment_slope_with_log_volume": 0.01, "hydrostatic_bulk_modulus_GPa": 81.2}, "structure": {"cell": {"a": 3.963, "c": 12.617}, "sites": [["Gd", "4e", 0, 0, 0.3388], ["O", "4d", 0, 0.5, 0.25], ["Te", "2a", 0, 0, 0]], "relaxed_in": "r²SCAN", "starting_structure": "a measured one from the Crystallography Open Database"}, "ground_state": {"method": "r²SCAN", "program": "dft", "energy_above_hull_meV_per_atom": 0, "band_gap_eV": 1.78, "band_gap_with_spin_orbit_eV": 1.74, "magnetic_order": "antiferromagnetic"}, "notes_on_the_results": {"notes": ["With 2% less and more volume (steps of 0.02 in ln V), and the shape and atoms relaxed, in the same magnetic order, the pressure changes by +1.69 and −1.56 GPa, which is a bulk modulus of 81.2 GPa. Each 1% of volume changes a by 0.27% and c by 0.45%.", "The r²SCAN gap changes by +34 meV when squeezed and by −32 meV when stretched, so dE/d ln V is −1.65 eV and dE/dP is 20.3 meV per GPa.", "The least direct gap changes by +20 meV when squeezed and by −19 meV when stretched, so its dE/d ln V is −0.97 eV and its dE/dP is 12.0 meV per GPa.", "The integral of the spin density's size, which is 2.84 μB per atom, changes by −0.02% when squeezed and by +0.02% when stretched, so d ln m/d ln V is 0.01.", "A slope of under 1 eV in the volume is within the method's error, so even its sign is unsure.", "The remaining notes are on the crystal's structure and ground state.", "In rougher runs, whose k-points may differ, another magnetic order has nearly the lowest one's energy, and a gap in r²SCAN that is about 0.3 eV narrower."]}, "run_times": {"this_property": ["r²SCAN relaxation in a fixed cell, 6 runs (10 atoms, 200 k-points, spin-polarised): from 12 s to 42 s (both of those: 2 steps) on 16 vCPUs (AMD EPYC), summing to 2.0 min.", "r²SCAN single point with band energies, 3 runs (10 atoms, 200 k-points, spin-polarised): from 9 s to 12 s (both of those: bands at 37 k-points) on 16 vCPUs (AMD EPYC), summing to 33 s.", "Together these used 40 vCPU-minutes."]}}